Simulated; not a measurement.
{"formula": "La3ONTe2", "space_group": "Pnma", "property": "spin–orbit splittings at the band edges", "method": {"name": "r²SCAN with spin–orbit coupling", "program": "dft", "known_error": "In our tests on 11 semiconductors with no atom heavier than tellurium, r²SCAN's split-off energies were typically 5% under the measured ones (in Carrier and Wei, arXiv:cond-mat/0403409), while its gaps are usually too narrow, and its spin splittings have had only one test against measurement (Sakano et al., arXiv:1205.3005)."}, "notes": ["The bands, and so the gap, were made self-consistent with spin–orbit coupling, with no atom moved.", "The crystal has an inversion, which with time reversal keeps every level twofold, so no band's spins are split.", "The remaining notes are on the crystal's structure and ground state.", "The gap in r²SCAN+rVV10 is typically 20 to 30% too narrow, by our tests.", "With spin–orbit coupling a gap in r²SCAN+rVV10 is usually too narrow, so it needn't be nearer the real one than the gap without."], "caution": "The crystal's structure or ground state is in some doubt; see the notes after the results.", "values": {"r²SCAN_gap_without_the_coupling_eV": 1.71, "r²SCAN_gap_with_the_coupling_eV": 1.56, "valence_top_at": "Γ", "conduction_bottom_at": "Γ", "valence_spin_splitting_meV": 0, "valence_spin_splitting_coefficient_α_eV_Å": 0, "conduction_spin_splitting_meV": 0, "conduction_spin_splitting_coefficient_α_eV_Å": 0}, "structure": {"cell": {"a": 13.969, "b": 4.268, "c": 12.632}, "sites": [["La", "4c", 0.0261, 0.25, 0.1214], ["La", "4c", 0.1908, 0.25, 0.8502], ["La", "4c", 0.3941, 0.25, 0.1116], ["O", "4c", 0.0413, 0.25, 0.9321], ["N", "4c", 0.3708, 0.25, 0.2862], ["Te", "4c", 0.2749, 0.25, 0.5721], ["Te", "4c", 0.4351, 0.25, 0.8453]], "relaxed_in": "r²SCAN+rVV10", "starting_structure": "a guess, made by putting other elements into another crystal's structure, and relaxing or resizing it with learned potentials"}, "ground_state": {"method": "r²SCAN+rVV10", "program": "dft", "energy_above_hull_meV_per_atom": 12, "magnetic_order": "none"}, "notes_on_the_results": {"notes": ["Without the coupling, the conduction edge at Γ has three levels within 136 meV. With it, the second pair of levels there lies 120 meV higher than the first, and the third 137 meV higher. The closest fit to one threefold level has a split-off energy of 3.3 meV. That doesn't count as a value, since they may be unrelated f levels of La.", "Without the coupling, the valence edge isn't a threefold level that lies clear of the other bands, so it gets no split-off energy.", "The remaining notes are on the crystal's structure and ground state.", "The ground state's band edges weren't searched for again with spin–orbit coupling, so its gap with that may be too wide."]}, "run_times": {"this_property": ["r²SCAN single point (28 atoms, 12 k-points): 25 s on 4 vCPUs (AMD EPYC).", "r²SCAN single point (28 atoms, 81 k-points): 17 s on 16 vCPUs (AMD EPYC).", "r²SCAN single point with band energies, 2 runs (28 atoms, 12 k-points): 17 s (bands at 16 k-points) and 30 s (bands at 46 k-points) on 16 vCPUs (AMD EPYC).", "r²SCAN single point with band energies (28 atoms, 12 k-points, bands at 7 k-points): 32 s on 4 vCPUs (AMD EPYC).", "r²SCAN+SOC single point with band energies (28 atoms, 12 k-points, with a search for the band edges over many further k-points): 61 s on 16 vCPUs (AMD EPYC).", "Together these used 37 vCPU-minutes."]}}